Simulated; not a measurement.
{"formula": "Ba2Mg2Sb2O", "space_group": "P6_3/mmc", "property": "band gap under pressure", "method": {"name": "r²SCAN+rVV10, from cells of slightly less and more volume with the shape and atoms relaxed, at 0 K", "program": "dft", "known_error": "In our tests of r²SCAN on nine mostly stiff crystals without moments, the gap's dE/d ln V was on average 1.0 eV from the measured one and its dE/dP 7 meV per GPa, though a soft crystal's error per GPa can be many times that."}, "notes": ["The slopes leave out spin–orbit coupling, which can change them.", "The remaining notes are on the crystal's structure and ground state.", "Without spin–orbit coupling, a narrow gap in r²SCAN+rVV10 of a compound of Sb, Te, Hg or Tl can be too wide as well as too narrow.", "With spin–orbit coupling a gap in r²SCAN+rVV10 is usually too narrow, so it needn't be nearer the real one than the gap without."], "caution": "Some of these results are doubtful; see the notes after them.", "values": {"gap_slope_with_pressure_meV_per_GPa": -19.9, "gap_slope_with_log_volume_eV": 0.9, "least_direct_gap_slope_with_log_volume_eV": 1.4, "hydrostatic_bulk_modulus_GPa": 45.3}, "structure": {"cell": {"a": 4.773, "c": 20.07}, "sites": [["Ba", "2a", 0, 0, 0], ["Ba", "2b", 0, 0, 0.25], ["Mg", "4f", "1/3", "2/3", 0.1523], ["Sb", "4f", "1/3", "2/3", 0.6116], ["O", "2c", "1/3", "2/3", 0.25]], "relaxed_in": "r²SCAN+rVV10", "starting_structure": "a calculated one from the Open Quantum Materials Database"}, "ground_state": {"method": "r²SCAN+rVV10", "program": "dft", "energy_above_hull_meV_per_atom": 78, "band_gap_eV": 1.18, "band_gap_with_spin_orbit_eV": 0.98, "magnetic_order": "none"}, "notes_on_the_results": {"notes": ["With 2% less and more volume (steps of 0.02 in ln V), and the shape and atoms relaxed, the pressure changes by +0.94 and −0.87 GPa, which is a bulk modulus of 45.3 GPa. Each 1% of volume changes a by 0.30% and c by 0.40%.", "The r²SCAN+rVV10 gap changes by −18 meV when squeezed and by +18 meV when stretched, so dE/d ln V is 0.90 eV and dE/dP is −19.9 meV per GPa.", "The least direct gap changes by −29 meV when squeezed and by +28 meV when stretched, so its dE/d ln V is 1.40 eV and its dE/dP is −31.0 meV per GPa.", "A slope of under 1 eV in the volume is within the method's error, so even its sign is unsure."]}, "run_times": {"this_property": ["r²SCAN+rVV10 relaxation in a fixed cell, 5 runs (14 atoms, 128 k-points): from 8 s (2 steps) to 16 s (4 steps) on 16 vCPUs (AMD EPYC), summing to 60 s.", "r²SCAN+rVV10 single point with band energies, 3 runs (14 atoms, 50 k-points, bands at 14 k-points): 15 to 17 s each on 4 vCPUs (AMD EPYC), summing to 48 s.", "Together these used 19 vCPU-minutes."]}}